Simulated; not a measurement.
{"formula": "Ru6GaAl5", "space_group": "Immm", "property": "relaxed structure and formation energy", "method": {"name": "r²SCAN", "program": "dft", "known_error": "On alloys and other crystals with few anions or none in our tests, it missed measured formation enthalpies by 0.05 eV per atom and volumes by 1.5% on average. Its competing phases and elements may have used one too. Put on one zero, their energies agreed within 0.13 meV per atom in nine of ten, but about one magnetic run in fifty ended in another state."}, "notes": ["A learned potential took the relaxation's first steps, and DFT finished it. No distortion of lower symmetry was looked for, except any that an order of spins or orbitals brings, so the crystal may be unstable against one.", "The hull is built from a list of measured and predicted phases of these elements, in the same method. Most of those were relaxed by a learned potential and then loosely by DFT, which in a few left the potential's cell as it was.", "In our tests the cohesive energies of 22 transition metals missed by 0.4 eV per atom on average, and a compound carries its elements' errors in proportion.", "The states at the Fermi level are averaged over about 0.1 eV.", "A label such as Ru1 counts that element's sites, in the structure's order.", "The formation energy is relative to hcp Ru, α-Ga and fcc Al.", "Our list of phases has no other structure of this formula, so none was compared."], "values": {"formation_energy_eV_per_atom": -0.651, "energy_above_hull_meV_per_atom": 0, "cohesive_energy_eV_per_atom": 5.53, "band_gap_eV": 0.0, "states_at_fermi_level_per_eV_per_atom": 0.78, "unenhanced_sommerfeld_coefficient_mJ_per_K2_per_mol_of_atoms": 1.84, "density_g_per_cm3": 8.44, "volume_Å3_per_atom": 13.29, "magnetic_order": "none", "dimensions_of_bonding": 3, "is_polar": false, "nearest_neighbours_Å": {"Ru–Al": 2.57, "Ru–Ga": 2.58}, "neighbours": {"Ru1": "2 Ga at 2.58 Å, 6 Al (4 at 2.59 and 2 at 2.60 Å) and 6 Ru (1 at 2.96, 4 at 2.98 and 1 at 3.00 Å)", "Ru2": "7 Al (1 at 2.57, 3 at 2.58 and 3 at 2.59 Å), 1 Ga at 2.58 Å and 6 Ru (3 at 2.98 and 3 at 2.99 Å)", "Ga": "8 Ru at 2.58 Å and 6 Al (2 at 2.98 and 4 at 3.00 Å)", "Al1": "8 Ru (4 at 2.58 and 4 at 2.59 Å), 4 Al at 2.98 Å and 2 Ga at 2.98 Å", "Al2": "8 Ru (2 at 2.57, 4 at 2.58 and 2 at 2.60 Å), 4 Al (2 at 2.97 and 2 at 2.98 Å) and 2 Ga at 3.00 Å", "Al3": "8 Ru at 2.59 Å and 6 Al (2 at 2.97 and 4 at 2.98 Å)"}, "lowest_mixture_of_other_formulas": [{"formula": "RuAl", "space_group": "Pm-3m", "share_of_atoms": 0.5, "formation_energy_eV_per_atom": -0.712, "structure_is_from": "the Materials Project"}, {"formula": "Ru3GaAl2", "space_group": "Cmmm", "share_of_atoms": 0.5, "formation_energy_eV_per_atom": -0.59, "structure_is_from": "Alexandria"}], "energy_above_that_mixture_meV_per_atom": 0}, "structure": {"cell": {"a": 4.221, "b": 5.969, "c": 12.662}, "sites": [["Ru", "4g", 0, 0.2483, 0], ["Ru", "8l", 0, 0.2508, 0.3338], ["Ga", "2b", 0, 0.5, 0.5], ["Al", "2c", 0.5, 0.5, 0], ["Al", "4i", 0, 0, 0.1688], ["Al", "4j", 0.5, 0, 0.3336]], "relaxed_in": "r²SCAN", "before_relaxation": {"source": "a calculated one from the Alexandria database", "space_group": "Immm", "cell": {"a": 4.259, "b": 6.015, "c": 12.772}, "sites": [["Ru", "4g", 0, 0.2492, 0], ["Ru", "8l", 0, 0.2503, 0.3337], ["Ga", "2b", 0, 0.5, 0.5], ["Al", "2c", 0.5, 0.5, 0], ["Al", "4i", 0, 0, 0.1688], ["Al", "4j", 0.5, 0, 0.3333]]}}, "notes_on_the_results": {"notes": ["The relaxed crystal is itself among the listed phases, one from Alexandria.", "No lower state came from starting with parallel or opposed spins."]}, "run_times": {"relaxation_and_ground_state": ["The learned potential PET-MAD, first guess at the structure, which DFT may not use (12 atoms): 11 s on 4 vCPUs (AMD EPYC).", "r²SCAN single point, 9 runs (12 atoms): from 9 s (192 k-points, light settings) to 24 s (192 k-points, spin-polarised, light settings) on 4 vCPUs (AMD EPYC), summing to 2.5 min.", "r²SCAN single point, 2 runs (spin-polarised, light settings): 9 s (12 atoms, 192 k-points) and 14 s (24 atoms, 96 k-points) on 16 vCPUs (AMD EPYC).", "r²SCAN relaxation (12 atoms, 243 k-points, 5 steps): 9 s on 16 vCPUs (AMD EPYC).", "r²SCAN single point with band energies (12 atoms, 320 k-points, bands at 235 k-points): 11 s on 16 vCPUs (AMD EPYC).", "Together these used 22 vCPU-minutes."]}}